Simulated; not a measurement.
{"formula": "Pt2SnSb", "space_group": "Pmma", "property": "optical response and colour of a metal", "method": {"name": "r²SCAN", "program": "dft", "known_error": "In our tests on 21 metals, its reflectance near 633 nm missed the measured one by 4 percentage points in the median, but by 19 to 28 in copper, TiN and AuAl₂, and in an earlier test by 38 in VN."}, "notes": ["The spectrum is that of independent particles, without local fields or spin–orbit coupling. The free electrons' damping isn't calculated, but taken as 0.1 eV. The transitions between bands are smeared by 0.1 eV, and their lifetimes, which would smooth peaks and dips, are left out.", "A reflectance is a flat surface's at normal incidence, and the colour is that of its mirror reflection in daylight. They and ε are means over polarisations. The film is free-standing and has that mean ε, and the sunlight is AM1.5G. The sphere is far smaller than the wavelength, and a value for a range is a mean over photon energy.", "The lowest plasmon is taken as the first energy at which ε₁ rises through zero with an ε₂ under 2, or under 5 if that zero is sharp. The strongest peak of energy loss can lie far higher. Over 8 eV ε₁ often grazes zero, so the plasmon can be many eV wide, and another zero could have counted. Its energy hasn't been tested against measurement."], "values": {"unscreened_plasma_energy_of_free_electrons_eV": 6.16, "least_unscreened_plasma_energy_over_polarisations_eV": 5.82, "polarisation_of_plasmon_and_onset": "along b", "lowest_plasmon_eV": 15.55, "interband_onset_eV": null, "reflectance_percent": {"450 nm": 54, "550 nm": 64, "633 nm": 65, "650 nm": 65}, "permittivity_at_633_nm": {"ε1": -11, "ε2": 16}, "interband_ε2": {"0.5 eV": 69, "0.75 eV": 46, "1 eV": 33, "1.25 eV": 31, "1.5 eV": 25, "2 eV": 15, "3 eV": 9.2, "5 eV": 8.9}, "plasmonic_quality_−ε1/ε2_at_633_nm": 0.69, "colour_CIELAB": {"L*": 84, "a*": -2, "b*": 8, "C*": 8}, "sunlight_absorbed_by_an_opaque_piece_percent": 32, "daylight_through_a_10_nm_film_percent": 28, "width_of_hyperbolic_range_eV": 0.0, "absorption_of_a_small_sphere_in_water_um2_per_um3": {"400 to 700 nm": 20, "700 to 1350 nm": 4.7}, "mean_interband_ε2_from_800_to_2500_nm": 38}, "structure": {"cell": {"a": 5.496, "b": 4.154, "c": 7.201}, "sites": [["Pt", "2a", 0, 0, 0], ["Pt", "2d", 0, 0.5, 0.5], ["Sn", "2e", 0.25, 0, 0.3351], ["Sb", "2f", 0.25, 0.5, 0.831]], "relaxed_in": "r²SCAN", "starting_structure": "a calculated one from the Open Quantum Materials Database"}, "ground_state": {"method": "r²SCAN", "program": "dft", "energy_above_hull_meV_per_atom": 11, "magnetic_order": "none"}, "notes_on_the_results": {"notes": ["The free electrons' plasma energy is 6.16 eV (5.8 along a, 6.5 along b and 6.1 along c). The plasmon is given for light polarised along b, where the crystal conducts best. With the transitions between bands, the lowest plasmon lies at 15.55 eV, where that polarisation's ε₁ rises through zero and ε₂, with the free electrons' part, is 1.1.", "For light polarised along b, the ε₂ of the transitions between bands is already over 1 at 0.3 eV, the lowest energy that is looked at, so no onset is given. A clear window, in which it stays under 1 just above the plasmon, is looked for only where the plasmon lies under 5 eV.", "At 633 nm, by axis, ε is 2.0 + 14i along a, −17 + 19i along b and −19 + 16i along c. Depending on the polarisation, it reflects 46% along a, 73% along b and 77% along c, a contrast of 31 points.", "The absorption of a small sphere of it in water has no strong, clear peak between 0.5 and 5 eV, but rises to 55 μm² per μm³ by 5 eV. The sphere's plasmon needs ε₁ near −3.5 and a small ε₂.", "From 3.18 eV to 5.06 eV, ε₁ is negative for one polarisation and positive for another, and that is the widest of several such stretches. But to count as hyperbolic it has to be larger in size than ε₂ in both, and no such range is 0.05 eV wide. Within that stretch it comes nearest at 3.48 eV, where ε is 2.8 + 6.8i along a, −2.6 + 9.0i along b and −2.9 + 9.1i along c.", "The remaining notes are on the crystal's structure and ground state.", "The crystal lies 11 meV per atom above another structure of this formula, one from OQMD in space group P-6m2."]}, "run_times": {"this_property": ["r²SCAN single point with independent-particle optics (8 atoms, 360 k-points, 180-point k-mesh for the optics, 136 bands, k·p interpolation between the k-points): 2.3 min on 4 vCPUs (AMD EPYC)."]}}